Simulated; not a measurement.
{"formula": "RhSn2", "space_group": "Cmce", "property": "surface energy and work function", "of": {"face": "(0 0 1)", "termination": "half a plane of Sn, with Sn at 0.55 Å beneath it as cut"}, "method": {"name": "r²SCAN on a slab", "program": "dft", "known_error": "In our r²SCAN tests, work functions were 0.2 eV too low on average and up to 0.7 (37 faces of 16 crystals), and five elements' mean surface energies within 21% of measurement; compounds' are untested."}, "notes": ["The surface stress is rough: in our test on one face of a metal, it went from 0.8 to 1.9 N/m with the mesh and the thickness.", "The cut leaves half of one plane on each side, and a face that ends in a whole plane can have very different values.", "The cut breaks 20.6 Rh–Sn (2.75 to 2.78 Å) and 20.6 Sn–Sn (3.16 to 3.35 Å) bonds per nm², for the two new faces together.", "The slab is bare and stoichiometric. A learned potential (PET-OMat) chose its cut and starting positions, from which r²SCAN relaxed it. A reconstruction may have been missed, and no other thickness was tried.", "The values leave out spin–orbit coupling."], "structure": {"cell": {"a": 12.292, "b": 6.325, "c": 6.328}, "sites": [["Rh", "8d", 0.118, 0, 0], ["Sn", "8e", 0.25, 0.247, 0.25], ["Sn", "8f", 0, 0.1636, 0.6634]], "relaxed_in": "r²SCAN", "starting_structure": "a calculated one from the Materials Project", "slab": {"atoms": 48, "thickness_A": 12.7, "surface_cell": {"a": 6.32, "b": 12.29, "gamma": 90.0}}}, "values": {"surface_energy_J_per_m2": 1.19, "work_function_eV": 4.49, "tensile_surface_stress_averaged_over_directions_N_per_m": -0.1, "outer_atoms_move_out_from_slab_middle_A": {"Sn": -0.16}}, "ground_state": {"method": "r²SCAN", "program": "dft", "energy_above_hull_meV_per_atom": 0, "magnetic_order": "none"}, "notes_on_the_results": {"notes": ["Another cut of this face gives 1.2 J/m², as the mean of its two sides."]}, "run_times": {"this_property": ["The learned potential PET-OMat, first guess at the structure, which DFT may not use (12 atoms): 11 s on 4 vCPUs (AMD EPYC).", "The learned potential PET-OMat, screening and relaxations of candidate slabs, 4 runs (at most 112 atoms): from 35 s (1 face) to 3.0 min (14 faces) on 16 vCPUs (Intel Xeon), summing to 5.5 min.", "r²SCAN relaxation in a fixed cell, 4 runs (cell with vacuum): from 2.7 min (24 atoms, 36 k-points, 6 steps) to 18 min (48 atoms, 18 k-points, 8 steps) on 16 vCPUs, summing to 33 min.", "r²SCAN single point, 8 runs: from 14 s (12 atoms, 891 k-points) to 5.4 min (48 atoms, 45 k-points, cell with vacuum) on 16 vCPUs, summing to 15 min.", "Together these used 14 vCPU-hours.", "These runs were for 4 cuts of its faces together."]}}